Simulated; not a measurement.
{"material": "amorphous Ga₀.₈Zn₀.₂O₁.₄ on GaN", "family": "amorphous insulators on GaN and silicon carbide", "design": {"channel": "GaN", "host": "Ga", "guest": "Zn", "share": 0.2, "nitrogen": 0}, "what": "one cell of amorphous Ga₀.₈Zn₀.₂O₁.₄", "formula": "Ga44Zn11O77", "method": "Quenched from the melt with the learned potential PET-MAD, which also gave the vibrations, and relaxed with its cell in r²SCAN (our DFT code). The gap with vibrations is from one snapshot, so its difference from the gap at rest is noisy. A gap is at Γ. It passes over one filled level for every 20 anions, and up to as many empty ones that are spread over fewer than ten atoms. The optical permittivity is from r²SCAN in VASP.", "check_against_measurements": {"summary": "Barriers for holes were compared with 18 photoemission values from three groups, mostly of simple oxides on GaN. A change of insulator within one group's values was 0.63 eV off, against 1.03 eV for predicting no change, but among the metal oxides alone it was hardly better than predicting no change. Barriers for electrons failed the same check (1.6 eV off, no better than no change), and oxynitrides, the interface's own dipole and the other properties are unchecked.", "properties": {"barrier for holes": {"bar": "missed, with an error in a change of 0.63 eV, where 0.5 was allowed and predicting no change gives 1.03", "least_change_taken_as_resolved": "0.65 eV"}}, "failed": {"barrier for electrons": "an error in a change of 1.63 eV, against a bar of 0.50 and 1.60 for predicting no change"}}, "known_limit": "Against 12 measured cases on GaN and SiC, ten of this method's conduction edges were within about 0.8 eV, as often high as low. MgO's was about 3 eV too low, and that of an oxide of Al and Ti 1.5 eV too high. So a change in the barrier for electrons between insulators was no better than predicting none.", "caveats": ["By our own rule, a cell is partly crystallised if its cations' strongest Bragg peak is over half a perfect crystal's. Glassy ones have 0.15 to 0.4 of it, and some lie between.", "The hybrid's gaps of these glasses can miss those of real films by about 2 eV either way. Silica's is 9.9 eV against a measured 8.9 (Afanas'ev and Stesmans, 2000), and MgO's barriers on GaN are 2.3 eV for holes and 0.1 for electrons, against a measured 1.2 and 2.8 (Supardan and colleagues, 2019)."], "quench_ps": 15.3, "partly_crystallised": false, "density_g_cm3": 4.987, "optical_permittivity_zz": 3.429, "gap_ev": {"r2scan": 2.34, "hse06": 3.545, "dielectric_dependent_pbe0": 4.698, "dielectric_dependent_pbe0_with_vibrations": 4.491}, "cations": {"Ga": {"anions_around": 4.341, "median_bond_angstrom": 1.874}, "Zn": {"anions_around": 4.091, "median_bond_angstrom": 1.995}}, "largest_force_left_ev_angstrom": 0.034, "structure_from_learned_potential": {"lattice_angstrom": [[11.895, 0.0, 0.0], [0.0, 11.895, 0.0], [0.0, 0.0, 11.895]], "sites_fractional": [["Ga", 0.7172, 0.5581, 0.2504], ["O", 0.6165, 0.3688, 0.7653], ["Ga", 0.7241, 0.0106, 0.1068], ["O", 0.9678, 0.6353, 0.709], ["O", 0.0665, 0.0409, 0.6086], ["O", 0.2891, 0.835, 0.065], ["Ga", 0.4049, 0.7507, 0.0111], ["O", 0.5725, 0.8548, 0.4253], ["O", 0.8837, 0.1747, 0.5823], ["Ga", 0.0527, 0.7608, 0.7786], ["Zn", 0.3379, 0.1737, 0.2652], ["O", 0.1936, 0.0453, 0.9686], ["Ga", 0.1228, 0.4031, 0.495], ["Ga", 0.1928, 0.9409, 0.659], ["Ga", 0.9021, 0.2244, 0.8863], ["Ga", 0.8658, 0.3245, 0.6151], ["Ga", 0.3433, 0.2949, 0.9871], ["O", 0.719, 0.3316, 0.5567], ["O", 0.4903, 0.9277, 0.6303], ["Zn", 0.0832, 0.6678, 0.0262], ["O", 0.77, 0.1415, 0.174], ["Ga", 0.1191, 0.3579, 0.9222], ["Ga", 0.5385, 0.1738, 0.1366], ["Ga", 0.5088, 0.4747, 0.8199], ["Ga", 0.7505, 0.628, 0.9659], ["O", 0.0722, 0.8277, 0.6387], ["O", 0.0683, 0.8303, 0.0491], ["Ga", 0.6, 0.7913, 0.1278], ["O", 0.4513, 0.734, 0.175], ["O", 0.2523, 0.2511, 0.8721], ["O", 0.3977, 0.6913, 0.5405], ["Ga", 0.9165, 0.8262, 0.0709], ["O", 0.6755, 0.7537, 0.6035], ["O", 0.736, 0.7341, 0.8462], ["O", 0.8229, 0.5337, 0.851], ["O", 0.1003, 0.4239, 0.7821], ["O", 0.7814, 0.5569, 0.6025], ["O", 0.9653, 0.4288, 0.5458], ["O", 0.9827, 0.6742, 0.4576], ["Ga", 0.3273, 0.2301, 0.5069], ["Ga", 0.2374, 0.961, 0.4058], ["Ga", 0.9352, 0.5817, 0.5716], ["Zn", 0.5277, 0.9602, 0.3116], ["O", 0.6358, 0.5017, 0.9469], ["O", 0.8532, 0.8458, 0.4425], ["O", 0.2795, 0.8894, 0.5401], ["Ga", 0.5426, 0.9863, 0.9215], ["Ga", 0.9906, 0.5339, 0.833], ["O", 0.1882, 0.5419, 0.5441], ["O", 0.1828, 0.8662, 0.8121], ["O", 0.4311, 0.0661, 0.8576], ["O", 0.0851, 0.9036, 0.4136], ["O", 0.049, 0.2678, 0.4266], ["O", 0.6562, 0.9527, 0.8273], ["O", 0.0363, 0.2284, 0.9644], ["Ga", 0.0098, 0.1305, 0.4958], ["Ga", 0.7084, 0.7903, 0.4566], ["O", 0.893, 0.6778, 0.0263], ["O", 0.2078, 0.7109, 0.3313], ["O", 0.8627, 0.3273, 0.7692], ["O", 0.928, 0.8451, 0.2265], ["Zn", 0.1312, 0.2962, 0.2836], ["O", 0.3957, 0.212, 0.0994], ["Zn", 0.238, 0.4392, 0.6946], ["O", 0.4943, 0.1068, 0.267], ["Ga", 0.4336, 0.8468, 0.5119], ["Ga", 0.7869, 0.0943, 0.6847], ["Zn", 0.4607, 0.4237, 0.3916], ["O", 0.0983, 0.6474, 0.8721], ["Ga", 0.7428, 0.3993, 0.8566], ["Zn", 0.4484, 0.0727, 0.682], ["O", 0.2319, 0.4001, 0.0229], ["O", 0.1043, 0.4497, 0.3361], ["Ga", 0.4726, 0.5806, 0.6193], ["O", 0.2208, 0.3177, 0.5794], ["O", 0.5703, 0.5999, 0.7391], ["O", 0.9741, 0.6107, 0.2379], ["O", 0.4591, 0.3823, 0.9369], ["O", 0.3637, 0.3027, 0.3727], ["O", 0.6155, 0.3123, 0.1346], ["O", 0.9118, 0.3014, 0.2176], ["O", 0.4524, 0.2216, 0.6025], ["Zn", 0.9299, 0.5259, 0.1011], ["O", 0.1927, 0.607, 0.1285], ["Ga", 0.7171, 0.6512, 0.7143], ["Ga", 0.1788, 0.8915, 0.9645], ["Ga", 0.5959, 0.2737, 0.6416], ["Ga", 0.5495, 0.4307, 0.0574], ["O", 0.9585, 0.0702, 0.3588], ["O", 0.8754, 0.0932, 0.8173], ["O", 0.4258, 0.495, 0.1274], ["O", 0.5263, 0.8434, 0.9942], ["O", 0.5458, 0.4837, 0.5194], ["Ga", 0.4523, 0.595, 0.2438], ["Ga", 0.911, 0.1481, 0.2372], ["O", 0.275, 0.0658, 0.7004], ["Ga", 0.8986, 0.7249, 0.3256], ["O", 0.7897, 0.2945, 0.97], ["O", 0.6507, 0.912, 0.2032], ["Ga", 0.6983, 0.4742, 0.4976], ["O", 0.3708, 0.6244, 0.9396], ["O", 0.7461, 0.6906, 0.3329], ["O", 0.1923, 0.9518, 0.2423], ["Ga", 0.1255, 0.5916, 0.2693], ["Ga", 0.7754, 0.3116, 0.1263], ["O", 0.782, 0.4714, 0.1366], ["O", 0.809, 0.941, 0.6725], ["Ga", 0.2763, 0.6334, 0.4564], ["O", 0.7865, 0.4712, 0.3717], ["O", 0.6749, 0.6622, 0.1063], ["Ga", 0.2823, 0.8228, 0.2278], ["O", 0.1875, 0.202, 0.1786], ["O", 0.575, 0.5175, 0.2908], ["O", 0.6426, 0.1332, 0.6776], ["Zn", 0.9293, 0.4, 0.3519], ["O", 0.9962, 0.0544, 0.1424], ["Ga", 0.9928, 0.829, 0.5094], ["Zn", 0.9709, 0.982, 0.7258], ["O", 0.3722, 0.8831, 0.3467], ["Zn", 0.6406, 0.9022, 0.6693], ["O", 0.3556, 0.5489, 0.3524], ["Ga", 0.2787, 0.1021, 0.8473], ["O", 0.9493, 0.8647, 0.8401], ["O", 0.0073, 0.4621, 0.9776], ["Ga", 0.0363, 0.9519, 0.2702], ["Ga", 0.794, 0.8843, 0.8491], ["O", 0.8024, 0.9136, 0.0144], ["O", 0.2662, 0.1125, 0.4189], ["O", 0.6043, 0.0767, 0.0328], ["Ga", 0.1093, 0.1307, 0.0684], ["O", 0.3898, 0.4866, 0.7141], ["Ga", 0.2997, 0.5344, 0.0413]]}, "structure_after_r2scan": {"lattice_angstrom": [[11.767, -0.185, 0.075], [-0.185, 12.176, 0.245], [0.075, 0.245, 11.674]], "sites_fractional": [["Ga", 0.7188, 0.5563, 0.247], ["O", 0.6142, 0.3648, 0.7702], ["Ga", 0.7264, 0.0062, 0.1056], ["O", 0.9689, 0.6412, 0.7046], ["O", 0.0697, 0.0524, 0.6137], ["O", 0.2923, 0.8384, 0.0651], ["Ga", 0.4026, 0.7489, 0.0141], ["O", 0.5701, 0.8431, 0.4226], ["O", 0.8777, 0.1748, 0.5826], ["Ga", 0.0507, 0.7692, 0.7812], ["Zn", 0.3398, 0.1622, 0.2635], ["O", 0.195, 0.0556, 0.9655], ["Ga", 0.1211, 0.4017, 0.4984], ["Ga", 0.1937, 0.9536, 0.6582], ["Ga", 0.8972, 0.2236, 0.8871], ["Ga", 0.8637, 0.3203, 0.6133], ["Ga", 0.3373, 0.2927, 0.9907], ["O", 0.7175, 0.3345, 0.5557], ["O", 0.4952, 0.9311, 0.6204], ["Zn", 0.0978, 0.6803, 0.0269], ["O", 0.7672, 0.1326, 0.1734], ["Ga", 0.108, 0.3664, 0.9283], ["Ga", 0.5444, 0.1685, 0.1328], ["Ga", 0.5105, 0.4698, 0.8206], ["Ga", 0.748, 0.6233, 0.9684], ["O", 0.0645, 0.8417, 0.6415], ["O", 0.0716, 0.8338, 0.0462], ["Ga", 0.6015, 0.7877, 0.1287], ["O", 0.4501, 0.7282, 0.178], ["O", 0.2595, 0.2565, 0.8639], ["O", 0.3967, 0.6911, 0.5445], ["Ga", 0.9172, 0.8246, 0.0638], ["O", 0.6794, 0.7492, 0.6065], ["O", 0.7323, 0.7304, 0.8468], ["O", 0.8194, 0.5371, 0.842], ["O", 0.0984, 0.4323, 0.784], ["O", 0.7839, 0.5589, 0.5949], ["O", 0.9655, 0.428, 0.5458], ["O", 0.9891, 0.677, 0.4558], ["Ga", 0.3159, 0.221, 0.5156], ["Ga", 0.2362, 0.9599, 0.4053], ["Ga", 0.9415, 0.5778, 0.5698], ["Zn", 0.5323, 0.9577, 0.3116], ["O", 0.6365, 0.4983, 0.9514], ["O", 0.8523, 0.8384, 0.4402], ["O", 0.2775, 0.8898, 0.545], ["Ga", 0.5414, 0.9841, 0.9207], ["Ga", 0.9924, 0.5414, 0.8315], ["O", 0.183, 0.5385, 0.5483], ["O", 0.1839, 0.8799, 0.8115], ["O", 0.4294, 0.0571, 0.8516], ["O", 0.0828, 0.9055, 0.4134], ["O", 0.0524, 0.2695, 0.4262], ["O", 0.6531, 0.9488, 0.8227], ["O", 0.0337, 0.232, 0.965], ["Ga", 0.0063, 0.1333, 0.4961], ["Ga", 0.7058, 0.7818, 0.4533], ["O", 0.8913, 0.6795, 0.0233], ["O", 0.2125, 0.7098, 0.3311], ["O", 0.8619, 0.3283, 0.7691], ["O", 0.9294, 0.8445, 0.2224], ["Zn", 0.1734, 0.3049, 0.2981], ["O", 0.3988, 0.2032, 0.0956], ["Zn", 0.2392, 0.4345, 0.6978], ["O", 0.4976, 0.1027, 0.2694], ["Ga", 0.4301, 0.8453, 0.5122], ["Ga", 0.7777, 0.0909, 0.6908], ["Zn", 0.4504, 0.4162, 0.398], ["O", 0.0988, 0.6551, 0.8714], ["Ga", 0.7437, 0.3998, 0.857], ["Zn", 0.4623, 0.0716, 0.6752], ["O", 0.2274, 0.3964, 0.0246], ["O", 0.1083, 0.4511, 0.335], ["Ga", 0.4773, 0.5794, 0.6164], ["O", 0.2195, 0.3175, 0.584], ["O", 0.5758, 0.5922, 0.7373], ["O", 0.9777, 0.616, 0.2377], ["O", 0.4526, 0.3887, 0.9457], ["O", 0.3406, 0.303, 0.369], ["O", 0.615, 0.3089, 0.1374], ["O", 0.9025, 0.2986, 0.2198], ["O", 0.4553, 0.2246, 0.5906], ["Zn", 0.9356, 0.5361, 0.1027], ["O", 0.1956, 0.6029, 0.1274], ["Ga", 0.7269, 0.6436, 0.7163], ["Ga", 0.1853, 0.9056, 0.9656], ["Ga", 0.5934, 0.2769, 0.6439], ["Ga", 0.546, 0.4293, 0.068], ["O", 0.9575, 0.0711, 0.3609], ["O", 0.8714, 0.0947, 0.8214], ["O", 0.419, 0.491, 0.1335], ["O", 0.5269, 0.8418, 0.9946], ["O", 0.5463, 0.4847, 0.5156], ["Ga", 0.4528, 0.5893, 0.2458], ["Ga", 0.9079, 0.1483, 0.2363], ["O", 0.2831, 0.0802, 0.6857], ["Ga", 0.9001, 0.7239, 0.3246], ["O", 0.7887, 0.2954, 0.9719], ["O", 0.6503, 0.9052, 0.2043], ["Ga", 0.7013, 0.4754, 0.493], ["O", 0.3671, 0.629, 0.9397], ["O", 0.7454, 0.6831, 0.3344], ["O", 0.1933, 0.954, 0.2373], ["Ga", 0.1278, 0.5931, 0.2717], ["Ga", 0.7751, 0.3199, 0.1274], ["O", 0.7832, 0.4758, 0.1304], ["O", 0.8084, 0.945, 0.6721], ["Ga", 0.2767, 0.6312, 0.4605], ["O", 0.7933, 0.4695, 0.3659], ["O", 0.6712, 0.66, 0.1087], ["Ga", 0.2811, 0.8276, 0.2292], ["O", 0.1885, 0.2058, 0.1814], ["O", 0.5741, 0.5051, 0.2834], ["O", 0.6358, 0.1386, 0.6862], ["Zn", 0.9353, 0.3941, 0.3472], ["O", 0.9947, 0.058, 0.1415], ["Ga", 0.9897, 0.8246, 0.5108], ["Zn", 0.9685, 0.9872, 0.7297], ["O", 0.371, 0.8859, 0.3468], ["Zn", 0.64, 0.8893, 0.6666], ["O", 0.3563, 0.5461, 0.3622], ["Ga", 0.2851, 0.1137, 0.8371], ["O", 0.9452, 0.8643, 0.8447], ["O", 0.9999, 0.4658, 0.9783], ["Ga", 0.0332, 0.9557, 0.2684], ["Ga", 0.7873, 0.8775, 0.8493], ["O", 0.7978, 0.908, 0.014], ["O", 0.2664, 0.1076, 0.4207], ["O", 0.6052, 0.0718, 0.0302], ["Ga", 0.113, 0.1367, 0.0691], ["O", 0.3916, 0.4827, 0.7134], ["Ga", 0.299, 0.529, 0.04]]}, "run_times": ["r²SCAN and HSE06 on the channel's crystal in our DFT code (4 atoms): 11 s on 16 vCPUs (Intel Xeon).", "melt, quench and vibrations of the glass with PET-MAD, 6 runs (132 atoms): 1,485 to 2,927 s each on 4 vCPUs (AMD EPYC, Intel Xeon).", "r²SCAN relaxation of the glass in our DFT code, 6 runs (132 atoms): 307 to 552 s each on 16 vCPUs (Intel Xeon).", "levels of the glass in our DFT code, once with HSE06 and twice with dielectric-dependent PBE0, 6 runs (132 atoms): 483 to 1,425 s each on 16 vCPUs (AMD EPYC, Intel Xeon).", "melt and quench of the insulator on the channel with PET-MAD, 10 runs (309 atoms): 1,252 to 4,178 s each on 16 vCPUs (AMD EPYC, Intel Xeon).", "r²SCAN relaxation of the stack in our DFT code, 10 runs (399 atoms): 304 to 793 s each on 16 vCPUs (AMD EPYC, Intel Xeon)."]}